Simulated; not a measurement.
{"formula": "La2CoIr3Si4", "space_group": "P-4m2", "property": "plasma frequency and Fermi velocity", "method": {"name": "r²SCAN", "program": "The DFT code and BoltzTraP2 26.3.1", "known_error": "In our tests on 28 metals, its plasma frequencies missed the measured ones by 13% in the median and were mostly too high, most of all in the magnets Fe and FeSn, at 1.7 and 2.6 times the measured."}, "notes": ["BoltzTraP2 interpolated the bands from 2720 irreducible k-points. The sums over the Fermi surface are at 300 K, without spin–orbit coupling. The plasma frequency is Drude's, unscreened. All electrons are taken to have one mean free path λ, which isn't calculated. Correlations that make electrons heavier are left out.", "These are the figures of the magnetic order that is given, and can change much with that order.", "The remaining notes are on the crystal's structure and ground state.", "r²SCAN puts the magnetic metals Cr, Fe and Co too low in energy beside many of their compounds, so one that has been made can seem unstable, most of all where that element is among its competing phases.", "r²SCAN can give a metal moments that are too large, or that the real one lacks, and can choose the wrong order."], "structure": {"cell": {"a": 4.214, "c": 9.779}, "sites": [["La", "2g", 0, 0.5, 0.2497], ["Co", "1a", 0, 0, 0], ["Ir", "1b", 0.5, 0.5, 0], ["Ir", "2g", 0, 0.5, 0.6268], ["Si", "1c", 0.5, 0.5, 0.5], ["Si", "1d", 0, 0, 0.5], ["Si", "2g", 0, 0.5, 0.8801]], "relaxed_in": "r²SCAN", "starting_structure": "a calculated one from the Alexandria database"}, "values": {"plasma_frequency_eV": 2.93, "rms_fermi_velocity_1e5_m_per_s": 3.18, "resistivity_times_mean_free_path_1e-16_ohm_m2": 20.5, "lowest_plasma_frequency_eV": 1.45, "highest_plasma_frequency_eV": 3.44, "resistivity_times_mean_free_path_along_best_axis_1e-16_ohm_m2": 15.7, "resistivity_times_mean_free_path_along_worst_axis_1e-16_ohm_m2": 53.7}, "ground_state": {"method": "r²SCAN", "program": "dft", "energy_above_hull_meV_per_atom": 49, "magnetic_order": "antiferromagnetic"}, "notes_on_the_results": {"notes": ["The plasma frequency is 3.44 eV in the ab plane and 1.45 along c, with a root mean square of 2.93. On their own k-mesh, these sums have 0.56 states per eV and atom at the Fermi level.", "The resistivity times λ is 15.7 × 10⁻¹⁶ Ω m² in the ab plane and 53.7 along c, with a harmonic mean of 20.5.", "The remaining notes are on the crystal's structure and ground state.", "Another structure of this formula, one built by analogy with a form of Nd₂Fe₃CoSi₄, in space group P-4m2 too but with its atoms arranged differently, lies 49 meV per atom below the crystal."]}, "run_times": {"this_property": ["r²SCAN single point with band energies, 19 runs (20 atoms, 288 k-points, spin-polarised): from 41 s (bands at 75 k-points) to 5.9 min (bands at 389 k-points) on 16 vCPUs, summing to 51 min.", "BoltzTraP2, band interpolation and Boltzmann transport, 6 runs (20 atoms, 20 bands): from 4 s (32 irreducible k-points) to 71 s (2,720 irreducible k-points) on 4 vCPUs (AMD EPYC), summing to 1.7 min.", "Together these used 14 vCPU-hours."]}}